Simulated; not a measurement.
{"formula": "Ti2Pt2AlSb", "space_group": "I-42d", "property": "surface energy and band edges", "of": {"face": "(0 0 1)", "terminations": ["2 Pt, with Ti2AlSb at 1.52 Å beneath it as cut", "Ti2AlSb, with 2 Pt at 1.52 Å beneath it as cut"]}, "method": {"name": "r²SCAN on a slab, with HSE06 for the band edges that are marked so", "program": "dft", "known_error": "In our tests on ten faces, ionisation energies were on average 0.4 eV off in HSE06 and 0.8 in r²SCAN, and up to 1.1 and 1.7 too low (MgO), and seven faces' affinities 0.3 and 0.4 eV off on average, and up to 0.9 and 1.2; the surface energy is untested."}, "notes": ["The band edges given are the crystal's own.", "The surface stress is rough: in our test on one face of a metal, it went from 0.8 to 1.9 N/m with the mesh and the thickness.", "The slab's two sides differ, so its energy and stress are their means, and any pair of numbers is in the order of the terminations.", "The slab is bare and stoichiometric. A learned potential (PET-OMat) chose its cut and starting positions, from which r²SCAN relaxed it, with its middle held. A reconstruction may have been missed.", "The remaining notes are on the crystal's structure and ground state.", "In an intermetallic compound, boride, carbide or silicide of a transition metal, the gap in r²SCAN can be too wide as well as too narrow.", "With spin–orbit coupling a gap in r²SCAN is usually too narrow, so it needn't be nearer the real one than the gap without."], "caution": "Some of these results are doubtful; see the notes after them.", "structure": {"cell": {"a": 6.091, "c": 12.174}, "sites": [["Ti", "8c", 0, 0, 0.2446], ["Pt", "8d", 0.2363, 0.25, 0.125], ["Al", "4a", 0, 0, 0], ["Sb", "4b", 0, 0, 0.5]], "relaxed_in": "r²SCAN", "starting_structure": "a calculated one from the Open Quantum Materials Database", "slab": {"atoms": 36, "thickness_A": 18.3, "surface_cell": {"a": 6.09, "b": 6.09, "gamma": 90.0}}}, "values": {"mean_surface_energy_J_per_m2": 2.17, "ionisation_energy_eV": [5.08, 4.52], "electron_affinity_eV": [4.13, 3.57], "ionisation_energy_hse06_eV": [5.27, 4.71], "electron_affinity_hse06_eV": [3.81, 3.25], "work_function_eV": [4.4, 3.85], "mean_tensile_surface_stress_averaged_over_directions_N_per_m": 2.0, "outer_atoms_move_out_from_slab_middle_A": [{"Pt": -0.21}, {"Ti": -0.06, "Al": -0.05, "Sb": 0.18}]}, "ground_state": {"method": "r²SCAN", "program": "dft", "energy_above_hull_meV_per_atom": 0, "magnetic_order": "none"}, "notes_on_the_results": {"notes": ["The slab has no gap, because its faces have states of their own or charge passes between them. Moments or a larger reconstruction could open a gap and lower the energy.", "HSE06 was run on a mesh that is coarse for a slab with no gap, so its band edges are less sure.", "The cut breaks 10.8 Ti–Pt (2.55 to 2.72 Å), 5.4 Pt–Al (2.59 Å), 5.4 Pt–Sb (2.69 Å), 5.4 Ti–Al (2.98 Å) and 5.4 Ti–Sb (3.11 Å) bonds per nm², for the two new faces together.", "The values leave out spin–orbit coupling, which takes the crystal's gap from 0.95 to 0.84 eV, and can move both band edges.", "Another cut of this face gives 2.11 J/m²."]}, "run_times": {"this_property": ["The learned potential PET-OMat, first guess at the structure, which DFT may not use (12 atoms): 8 s on 4 vCPUs (Intel Xeon).", "The learned potential PET-OMat, screening and relaxations of candidate slabs, 3 runs (at most 128 atoms): from 59 s (1 face) to 4.8 min (12 faces) on 16 vCPUs (AMD EPYC), summing to 7.3 min.", "r²SCAN single point, 28 runs: from 20 s (48 atoms, 6 k-points, cell with vacuum) to 5.2 min (72 atoms, 40 k-points, cell with vacuum) on 16 vCPUs, summing to 49 min.", "r²SCAN single point, 7 runs: from 35 s (24 atoms, 9 k-points, cell with vacuum) to 1.8 min (24 atoms, 105 k-points) on 4 vCPUs (Intel Xeon), summing to 7.2 min.", "r²SCAN relaxation in a fixed cell, 15 runs (cell with vacuum): from 20 s (24 atoms, 12 k-points, 5 steps) to 4.0 min (60 atoms, 25 k-points, 6 steps) on 16 vCPUs, summing to 21 min.", "r²SCAN single point with band energies, 4 runs (cell with vacuum): from 86 s (36 atoms, 20 k-points, bands at 20 k-points) to 4.7 min (72 atoms, 15 k-points, bands at 14 k-points) on 16 vCPUs (Intel Xeon), summing to 14 min.", "r²SCAN single point with band energies (12 atoms, 75 k-points, bands at 1 k-point): 13 s on 4 vCPUs (Intel Xeon).", "HSE06 single point with band energies (12 atoms, 75 k-points, bands at 1 k-point): 39 s on 16 vCPUs (Intel Xeon).", "HSE06 single point with band energies (12 atoms, 75 k-points, bands at 1 k-point): 59 s on 16 vCPUs (AMD EPYC).", "HSE06 single point, 6 runs (cell with vacuum): from 80 s to 3.7 min (both of those: 24 atoms, 16 k-points) on 16 vCPUs, summing to 17 min.", "Together these used 30 vCPU-hours.", "These runs were for 6 cuts of its faces together."]}}